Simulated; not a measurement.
{"formula": "Ba2Ga3Al6", "space_group": "P-62m", "property": "Bader charges", "method": {"name": "r²SCAN, with Bader's analysis of the density", "program": "our DFT code", "known_error": "In our tests on over 100 crystals, our DFT code's and VASP's mean charges of an element differed by 0.01 e in the median, and by about 0.3 e at most, in perchlorates, where our DFT code's match a calculation with all the electrons."}, "notes": ["Sites are numbered by element in the order of the structure's list, and are given only where an element's atoms differ by 0.05 e or more.", "A Bader charge is not an oxidation state: in a salt it's usually smaller, and in an alloy it also counts how the atoms share the space.", "Our own script averages the atoms' charges, and gives any maximum of the density on a bond between two like atoms of a non-metal or metalloid to those atoms.", "Electrons between the atoms, as in an electride, count as an atom's unless the density has a maximum there."], "values": {"mean_charges_e": {"Ba": 1.11, "Ga": -1.64, "Al": 0.45}, "charges_of_unlike_sites_e": {"Al1": 0.42, "Al2": 0.48}, "mean_basin_volumes_Å3": {"Ba": 26.3, "Ga": 29.0, "Al": 17.9}}, "structure": {"cell": {"a": 8.043, "c": 4.412}, "sites": [["Ba", "2c", "1/3", "2/3", 0], ["Ga", "3g", 0.3624, 0, 0.5], ["Al", "3f", 0.1877, 0, 0], ["Al", "3g", 0.7071, 0, 0.5]], "relaxed_in": "r²SCAN", "starting_structure": "a calculated one from the Alexandria database"}, "ground_state": {"method": "r²SCAN", "program": "our DFT code", "energy_above_hull_meV_per_atom": 56, "magnetic_order": "none"}, "run_times": {"this_property": ["Our DFT code, r²SCAN single point with Bader charges (11 atoms, 396 k-points): 29 s on 4 vCPUs (AMD EPYC)."]}}